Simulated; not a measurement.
{"property": "core-level binding energies and their shifts (XPS)", "surface": "W(110), with half a layer of O in threefold hollows (2×1)", "species": "What this step leaves on the surface.", "step": "Dissociative adsorption, on W(110), with half a layer of O in threefold hollows (2×1): MoO₂Cl₂ dissociates at its bond to Cl", "equation": "MoO₂Cl₂ → MoO₂Cl* + Cl*", "notation": "A star marks what is bound to the surface.", "molecules": ["MoO₂Cl₂, dichlorodioxomolybdenum"], "structure_from": "r²SCAN+rVV10 in our DFT code relaxed it, after a search with a learned potential. In that functional the step's energy is -2.78 eV, where a negative one is downhill. That doesn't show that the step occurs, and the product may have lower forms.", "series": ["Core levels after a step on several surfaces: MoO₂Cl₂ dissociates at its bond to Cl, changing the surface"], "slab": "The slab was cut from the bulk crystal, with 4 atomic layers. The lowest 2 are held at the bulk's places. Here its cell has 64 W, 10 O, Mo and 2 Cl in all, on 1.13 nm², which makes 0.88 of the added species per nm².", "definition": "A binding energy is the energy that takes one electron out of that atom's core shell, with the other electrons relaxed and the nuclei held, as in the main line of an X-ray photoelectron spectrum (XPS). It counts from the Fermi level. For a shift from a gas, the clean face's work function is added. A shift is this line less the other, so that a positive one is a higher binding energy. Its initial-state part is the change in the depth of the shell's Kohn–Sham level without a hole, and its final-state part is the rest, which is negative where the hole is better screened. Satellites, multiplets and vibrations are left out.", "method": "Plane-wave PAW DFT in VASP 6.6.1, in r²SCAN, RPBE and PBEsol, all on that one structure, with a cutoff of 450 eV, real-space projectors, Gaussian smearing of 0.15 eV, a Γ-centred 3×3 mesh, and the Coulomb kernel cut off across the vacuum. The PAW files are W_sv_GW, O, Mo_sv and Cl_GW. Each energy is the difference of two self-consistent total energies, with and without the hole (ΔSCF). The hole is spherical and has no spin, and the rest of the core is frozen. The runs have no spin. The electron goes to the Fermi level. Our own classical correction, for a charge and its mirror image with the calculated dipole, takes out the repulsion of the hole's periodic images. Charges are Bader's, from critic2, and count the hole's own. They're only a rough guide to a shift, since a hole makes its atom's basin swell, and the border between two atoms of one element moves easily. So a species' gain of Bader electrons overstates what the hole draws from the slab, most of all where its atom is bonded to the surface. A bond here is a distance within about 0.4 Å of the sum of two covalent radii.", "scale": "The calculation gives only differences, so each functional is made to match one measured line of each element, which no shift depends on: Mo 3d5/2 at 227.9 eV from the Fermi level in molybdenum (as given by the X-Ray Data Booklet); Cl 2p3/2 at 207.39 eV in HCl gas (as given by Beach, 1985); O 1s at 539.9 eV in H2O gas (as given by Ozaki et al., 2016); W 4f7/2 at 31.4 eV from the Fermi level in tungsten (as given by the X-Ray Data Booklet).", "known_errors": "Our lab check was on faces of metals, clean and with atoms or small molecules. r²SCAN missed 19 measured shifts of the substrate's own top atoms by 0.07 eV on average, or 20% of their mean size (RPBE by 0.06 eV and PBEsol by 0.06 eV), and by 0.1 at most, and had the right sign in 15 of the 15 of 0.2 eV or more. It missed 34 binding energies by 0.20 eV on average, or 0.05% (RPBE by 0.26 eV and PBEsol by 0.27 eV), and by 0.7 at most. In a change of those from one species or surface to another it missed by 0.29 eV, or 23% of the changes' mean size. That met our own marks. It had no case like this one, with such a species on this sort of substrate, so these values' errors may be larger. A transition metal's own line in a compound is less sure: r²SCAN missed 6 measured shifts of Ti, Cr, Fe and Co between gases by 0.45 eV on average, or 18% (HSE06 by 0.30 eV). The scale of Mo is set in a metallic crystal, and carries over to other materials less well. On such scales r²SCAN's binding energies of gases were off from measurements by -0.1 to +0.1 eV for Sn, -1.2 to -0.3 eV for Ti, -1.1 to -0.3 eV for Cr, +0.3 to +0.4 eV for Fe and +0.2 to +0.9 eV for Co (at most 0.3%), and no other element was tested. A distance between such a line and another element's has that error too, and shifts between like compounds should be surer. On the molecules by which we chose the PAW files, r²SCAN's shifts differed on average from those of all-electron PySCF, whose whole core relaxes, by 0.17 eV for Mo (3%; 4 molecules; 0.04 eV in the final-state part alone), 0.09 eV for Cl (3%; 7 molecules; 0.03 eV in the final-state part alone), 0.03 eV for O (2%; 8 molecules; 0.05 eV in the final-state part alone) and 0.07 eV for W (1%; 4 molecules; 0.03 eV in the final-state part alone). In tests on Al, Cu or Ru, a line moved by 0.02 eV on average and 0.07 at most with the holes twice as far apart, at the same coverage (6 holes, in PBEsol); by 0.01 eV on average and 0.02 at most with a finer k-mesh (6 holes, in PBEsol); by 0.04 eV on average and 0.14 at most with a cutoff of 600 eV and exact projectors (6 holes, in r²SCAN). At the top of a tall species the holes' distance moved one by 0.11 eV. No thicker slab of a metal was tested. No shift of a surface species from a free molecule was checked against measurements, and such a one also has the error of the face's vacuum level. The lines are for this coverage, and include the field of the species in the other cells. In three PBEsol tests outside metals, a quarter of the coverage moved a line by 0.14 to 0.37 eV, or 14 to 27% of the species' change to the vacuum level. A line also depends on its structure: bonds 0.02 Å shorter moved one molecule's Hf 4f by 0.22 eV.", "doubts_on_the_structure": ["Each line's atom is described by its bonds in the structure that was used."], "not_calculated": "The lines of 1 further sort of atom in or beside the species.", "substrate": {"about": "Its own lines are of a hole in a supercell of 64 atoms of the bulk crystal, at the slab's calculated lattice. The scales' crystals have lattices of their own, so even a pure metal's line can differ a little from the one that sets its scale.", "binding_energy_eV": {"W 4f7/2": {"r²SCAN": 31.39, "RPBE": 31.39, "PBEsol": 31.39}}, "clean_face's_work_function_eV": {"r²SCAN": 5.08, "RPBE": 4.87, "PBEsol": 5.15}, "work_function_with_the_species_in_r²SCAN_eV": 5.56}, "lines": [{"line": "Mo 3d5/2", "atom": "Mo1", "which_is": "Mo in ClMoO2, bonded to 2 O and Cl, and to O and W of the surface", "atoms_like_it_with_itself": 1, "bond_lengths_ang": {"O": [1.77, 1.82], "Cl": [2.28], "surface O": [2.2], "surface W": [2.59]}, "height_over_the_clean_face's_outermost_heavy_atom_ang": 1.1, "binding_energy_eV": {"r²SCAN": 229.48, "RPBE": 229.34, "PBEsol": 229.32}, "shifts": [{"from": "free MoO2Cl2's Mo bonded to 2 O and 2 Cl", "eV": {"r²SCAN": -5.05, "RPBE": -4.94, "PBEsol": -4.67}, "initial-state_part_in_r²SCAN_eV": -1.0, "final-state_part_in_r²SCAN_eV": -4.05}], "in_r²SCAN": {"bader_charge_without_and_with_the_hole_e": [1.91, 1.48], "species'_gain_of_bader_electrons_with_the_hole": 1.19, "correction_for_the_hole's_images_already_included_eV": 0.0}}, {"line": "Cl 2p3/2", "atom": "Cl2", "which_is": "Cl, bonded to 3 W of the surface", "atoms_like_it_with_itself": 1, "bond_lengths_ang": {"surface W": [2.49, 2.59, 2.63]}, "height_over_the_clean_face's_outermost_heavy_atom_ang": 0.8, "binding_energy_eV": {"r²SCAN": 199.17, "RPBE": 199.24, "PBEsol": 199.28}, "shifts": [{"from": "free MoO2Cl2's Cl bonded to Mo", "eV": {"r²SCAN": -2.29, "RPBE": -2.31, "PBEsol": -2.14}, "initial-state_part_in_r²SCAN_eV": 0.53, "final-state_part_in_r²SCAN_eV": -2.82}], "in_r²SCAN": {"bader_charge_without_and_with_the_hole_e": [-0.54, -0.03], "species'_gain_of_bader_electrons_with_the_hole": 0.55, "correction_for_the_hole's_images_already_included_eV": -0.01}}, {"line": "O 1s", "atom": "O3", "which_is": "O in ClMoO2, bonded to Mo, and to W of the surface", "atoms_like_it_with_itself": 2, "bond_lengths_ang": {"Mo": [1.82], "surface W": [2.04]}, "height_over_the_clean_face's_outermost_heavy_atom_ang": 1.0, "binding_energy_eV": {"r²SCAN": 530.02, "RPBE": 530.09, "PBEsol": 530.28}, "shifts": [{"from": "free MoO2Cl2's O bonded to Mo", "eV": {"r²SCAN": -3.29, "RPBE": -3.29, "PBEsol": -3.04}, "initial-state_part_in_r²SCAN_eV": -0.26, "final-state_part_in_r²SCAN_eV": -3.03}], "in_r²SCAN": {"bader_charge_without_and_with_the_hole_e": [-0.96, -0.68], "species'_gain_of_bader_electrons_with_the_hole": 0.82, "range_of_the_like_atoms'_initial-state_shifts_from_this_one_eV": [0.0, 0.12], "correction_for_the_hole's_images_already_included_eV": 0.0}}, {"line": "Cl 2p3/2", "atom": "Cl4", "which_is": "Cl in ClMoO2, bonded to Mo", "atoms_like_it_with_itself": 1, "bond_lengths_ang": {"Mo": [2.28]}, "height_over_the_clean_face's_outermost_heavy_atom_ang": 3.0, "binding_energy_eV": {"r²SCAN": 198.14, "RPBE": 198.23, "PBEsol": 198.25}, "shifts": [{"from": "free MoO2Cl2's Cl bonded to Mo", "eV": {"r²SCAN": -3.32, "RPBE": -3.32, "PBEsol": -3.18}, "initial-state_part_in_r²SCAN_eV": -0.98, "final-state_part_in_r²SCAN_eV": -2.34}], "in_r²SCAN": {"bader_charge_without_and_with_the_hole_e": [-0.5, 0.04], "species'_gain_of_bader_electrons_with_the_hole": 0.78, "correction_for_the_hole's_images_already_included_eV": -0.09}}, {"line": "W 4f7/2", "atom": "W5", "which_is": "surface W bonded to O and 10 W, and to O of the species", "atoms_like_it_with_itself": 2, "bond_lengths_ang": {"O": [2.12], "W": "2.64 to 3.31", "species O": [2.04]}, "height_over_the_clean_face's_outermost_heavy_atom_ang": -1.0, "binding_energy_eV": {"r²SCAN": 31.8, "RPBE": 31.76, "PBEsol": 31.76}, "shifts": [{"from": "the substrate's own line", "eV": {"r²SCAN": 0.41, "RPBE": 0.37, "PBEsol": 0.37}, "initial-state_part_in_r²SCAN_eV": 0.56, "final-state_part_in_r²SCAN_eV": -0.15}], "in_r²SCAN": {"bader_charge_without_and_with_the_hole_e": [0.7, 0.16], "range_of_the_like_atoms'_initial-state_shifts_from_this_one_eV": [0.0, 0.09], "correction_for_the_hole's_images_already_included_eV": 0.0}}, {"line": "O 1s", "atom": "O6", "which_is": "surface O bonded to 3 W, and to Mo of the species", "atoms_like_it_with_itself": 1, "bond_lengths_ang": {"W": [2.08, 2.11, 2.15], "species Mo": [2.2]}, "height_over_the_clean_face's_outermost_heavy_atom_ang": 0.1, "binding_energy_eV": {"r²SCAN": 531.0, "RPBE": 531.05, "PBEsol": 531.27}, "in_r²SCAN": {"bader_charge_without_and_with_the_hole_e": [-1.18, -0.79], "correction_for_the_hole's_images_already_included_eV": 0.0}}, {"line": "W 4f7/2", "atom": "W7", "which_is": "surface W bonded to 2 O and 10 W, and to Cl of the species", "atoms_like_it_with_itself": 1, "bond_lengths_ang": {"O": [2.05, 2.09], "W": "2.69 to 3.18", "species Cl": [2.59]}, "height_over_the_clean_face's_outermost_heavy_atom_ang": -1.1, "binding_energy_eV": {"r²SCAN": 31.86, "RPBE": 31.83, "PBEsol": 31.82}, "shifts": [{"from": "the substrate's own line", "eV": {"r²SCAN": 0.47, "RPBE": 0.44, "PBEsol": 0.43}, "initial-state_part_in_r²SCAN_eV": 0.57, "final-state_part_in_r²SCAN_eV": -0.1}], "in_r²SCAN": {"bader_charge_without_and_with_the_hole_e": [0.76, 0.21], "correction_for_the_hole's_images_already_included_eV": 0.0}}, {"line": "W 4f7/2", "atom": "W8", "which_is": "surface W bonded to O and 10 W, and to Cl of the species", "atoms_like_it_with_itself": 2, "bond_lengths_ang": {"O": [2.15], "W": "2.62 to 3.30", "species Cl": [2.63]}, "height_over_the_clean_face's_outermost_heavy_atom_ang": -1.1, "binding_energy_eV": {"r²SCAN": 31.59, "RPBE": 31.57, "PBEsol": 31.58}, "shifts": [{"from": "the substrate's own line", "eV": {"r²SCAN": 0.2, "RPBE": 0.18, "PBEsol": 0.19}, "initial-state_part_in_r²SCAN_eV": 0.38, "final-state_part_in_r²SCAN_eV": -0.18}], "in_r²SCAN": {"bader_charge_without_and_with_the_hole_e": [0.43, -0.12], "correction_for_the_hole's_images_already_included_eV": 0.0}}], "agreement_of_the_functionals": {"shifts_whose_sign_they_agree_on": 7, "shifts_whose_sign_they_disagree_on": 0, "their_mean_span": "0.15 eV, or 7% of the shifts' mean size"}, "clean_face's_top_atoms'_binding_energies_in_r²SCAN_eV": ["O bonded to 3 W, 0.0 Å deep: 530.49", "W bonded to 2 O and 10 W, 1.1 Å deep: 31.77", "W bonded to O and 10 W, 1.2 Å deep: 31.50", "W bonded to 14 W, 3.4 Å deep: 31.40"], "structure": {"about": "In Å, with z along the outward normal. The atoms with lines are numbered, and the rest of the species and the slab's nearest atoms follow.", "cell_ang": [[10.951, 0.0, 0.0], [-3.65, 10.325, 0.0], [0.0, 0.0, 21.0]], "atoms": ["Mo1 0.00 0.00 0.00", "Cl2 -3.76 -2.57 -0.29", "O3 0.61 1.71 -0.10", "Cl4 -1.19 -0.39 1.91", "W5 1.06 1.76 -2.09", "O6 -1.96 0.02 -1.00", "W7 -5.22 -3.49 -2.22", "W8 -3.53 -0.81 -2.22", "O 1.47 -0.99 -0.03", "O -6.66 -2.56 -1.09", "W -0.68 -0.97 -2.31", "O -5.69 -5.18 -1.08", "W -1.57 1.65 -2.27", "W 1.97 -0.91 -2.10", "O 2.69 2.68 -1.07", "W -2.54 -3.45 -2.27", "O -7.43 0.09 -1.07", "W -6.15 -0.90 -2.25", "W -4.37 1.73 -2.30", "W 0.20 4.35 -2.31", "W -6.13 -4.77 -4.46", "W -4.31 -2.18 -4.46", "W -2.47 0.39 -4.45", "O -2.95 2.58 -1.09", "W -4.27 -6.07 -2.26", "W -8.04 -3.41 -2.30", "O -1.04 -2.64 -1.09", "W 0.29 0.40 -4.46", "W 2.10 2.98 -4.45", "W 3.96 1.68 -2.26", "W -5.21 0.39 -4.49", "W -0.63 2.97 -4.49", "W -7.05 -2.18 -4.45"]}, "run_times": ["the ground state of a slab in VASP, in PBEsol and then RPBE and then r²SCAN (77 atoms): 5,273 s on 16 vCPUs (AMD EPYC).", "a core hole of a slab in VASP, in PBEsol and then RPBE and then r²SCAN, 8 runs (77 atoms): 4,514 to 11,055 s each on 16 vCPUs (AMD EPYC, Intel Xeon)."]}